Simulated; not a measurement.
{"formula": "ZrCo8Zn3", "space_group": "P3m1", "property": "orbital make-up of the electronic states", "method": {"name": "r²SCAN, with Löwdin's projections of the states", "program": "our DFT code", "known_error": "In our tests on 61 crystals, our DFT code and VASP agreed within 0.05 eV on a centre and 1 point on a share nine times in ten, but another choice of orbitals often changes a share by 10 to 60% of itself, and typically moves a centre by 0.1 eV, or by 0.3 for an early metal's d and 0.7 for a metal's p."}, "notes": ["Our DFT code projects the states on free atoms' orbitals, made orthogonal by Löwdin's method, and our own script averages over energy, so counts and shares are approximate.", "A shell's centre is the mean energy of the middle 80% of its filled states, over all its element's atoms, and its marks are the means around their 10% and 90% points. Its count includes its share of the bonds, so a formally empty shell has one too.", "In our tests against measurement (in arXiv:1505.05245 and arXiv:2007.11150), r²SCAN put the d states of Zn and Cd 1.6 to 3.2 eV too high.", "Energies are from the Fermi level, and states are counted down to −12 eV, or −17 for Zr 4d and Zn 3d. A shell may have gaps between its marks, so its centre is a mean and needn't be a level. Weight in a distant band can pull a mark far out, and the centre too.", "Densities of states are of both spins, and are converged to about 5%, except beside narrow peaks and in dips. Those at the Fermi level are averaged over about 0.1 eV, so beside a steep edge they take in its tail.", "The rest of the states lies in shells that aren't named, such as most elements' outer s, or in no orbital, as between the atoms. Most metals' empty p shells aren't projected on, so their neighbours' counts and shares take in part of that weight.", "The remaining notes are on the crystal's structure and ground state.", "r²SCAN puts the magnetic metals Cr, Fe and Co too low in energy beside many of their compounds, so one that has been made can seem unstable, most of all where that element is among its competing phases.", "r²SCAN can give a metal moments that are too large, or that the real one lacks, and can choose the wrong order."], "structure": {"cell": {"a": 4.747, "c": 7.734}, "sites": [["Zr", "1a", 0, 0, 0], ["Co", "1b", "1/3", "2/3", 0.0659], ["Co", "1b", "1/3", "2/3", 0.5702], ["Co", "3d", 0.1642, 0.8358, 0.3198], ["Co", "3d", 0.5046, 0.4954, 0.8104], ["Zn", "1a", 0, 0, 0.6189], ["Zn", "1c", "2/3", "1/3", 0.1417], ["Zn", "1c", "2/3", "1/3", 0.506]], "relaxed_in": "r²SCAN", "starting_structure": "a calculated one from the Alexandria database"}, "values": {"filled_shells": {"Zr 4d": {"electrons_per_atom": 3.5, "centre_eV": -2.74, "lower_mark_eV": -5.5, "upper_mark_eV": -0.6}, "Co 3d": {"electrons_per_atom": 7.8, "centre_eV": -2.79, "lower_mark_eV": -4.7, "upper_mark_eV": -1.0}, "Zn 3d": {"electrons_per_atom": 10.0, "centre_eV": -7.42, "lower_mark_eV": -7.7, "upper_mark_eV": -6.9}}, "states_at_the_fermi_level_per_eV_per_atom": 0.83, "mean_states_per_eV_per_atom_in_ranges_from_the_fermi_level": {"−1.5 to 0 eV": 0.77, "−0.3 to 0 eV": 0.71, "0 to 0.3 eV": 0.89, "0 to 1.5 eV": 0.86}, "shares_at_the_fermi_level_percent": {"Co 3d": 79, "Zr 4d": 6, "the rest": 15}, "states_at_the_fermi_level_per_eV_per_atom_of_its_element": {"Zr 4d": 0.55, "Co 3d": 0.98, "Zn 3d": 0.014}}, "ground_state": {"method": "r²SCAN", "program": "our DFT code", "energy_above_hull_meV_per_atom": 87, "magnetic_order": "ferromagnetic"}, "notes_on_the_results": {"notes": ["Within 1.5 eV of the Fermi level the density of states, per eV and atom and averaged over about 0.1 eV, is highest (1.07) at +1.05 eV. Within 1.5 eV of the Fermi level it is lowest (0.56) at +1.35 eV."]}, "run_times": {"this_property": ["Our DFT code, r²SCAN single point with density of states (12 atoms, 405 k-points, 2,304-point k-mesh for the density of states, spin-polarised): 2.8 min on 16 vCPUs (Intel Xeon)."]}}